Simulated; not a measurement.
{"formula": "CuZn3InS5", "space_group": "P1", "property": "electric field gradients and quadrupole couplings", "method": {"name": "r²SCAN", "program": "dft", "known_error": "In our tests on 74 crystals, 83 quadrupole couplings of various elements lay typically 10% from the measured ones, and within 25% four times in five, though small ones can be far off."}, "notes": ["The gradients are for atoms at rest. Vzz is the tensor's principal value of largest size. A coupling is the size of eQVzz/h, for the isotope's tabulated quadrupole moment Q (Stone, IAEA, INDC(NDS)-0833, 2021). A site's number counts its element's sites in the structure's order.", "Spin–orbit coupling is left out, which can move the gradients at and beside In. In our tests it moved some heavy elements' by next to nothing, and Bi's in Bi₂Se₃ by over half.", "The remaining notes are on the crystal's structure and ground state.", "r²SCAN puts Cu's and Ag's filled d levels too high, so such a compound's gap is typically 0.6 to 1.1 eV too narrow, and can close."], "caution": "Some of these results are doubtful; see the notes after them.", "values": {"sites": {"Cu1": {"Vzz_1e21_V_per_m2": 0.82, "asymmetry": 0.8, "Vzz_axis": "at 81° to its shortest bond (to S)", "isotope": "63Cu", "quadrupole_coupling_size_MHz": 4.36, "highest_NQR_line_MHz": 2.4}, "Cu2": {"Vzz_1e21_V_per_m2": -1.31, "asymmetry": 0.74, "Vzz_axis": "at 57° to its shortest bond (to S)", "isotope": "63Cu", "quadrupole_coupling_size_MHz": 6.98, "highest_NQR_line_MHz": 3.79}, "Zn1": {"Vzz_1e21_V_per_m2": -1.68, "asymmetry": 0.19, "isotope": "67Zn", "quadrupole_coupling_size_MHz": 4.97, "highest_NQR_line_MHz": 1.48}, "Zn2": {"Vzz_1e21_V_per_m2": -1.69, "asymmetry": 0.23, "isotope": "67Zn", "quadrupole_coupling_size_MHz": 4.98, "highest_NQR_line_MHz": 1.48}, "Zn3": {"Vzz_1e21_V_per_m2": 2.43, "asymmetry": 0.98, "isotope": "67Zn", "quadrupole_coupling_size_MHz": 7.16, "highest_NQR_line_MHz": 1.9}, "Zn4": {"Vzz_1e21_V_per_m2": 1.39, "asymmetry": 0.19, "isotope": "67Zn", "quadrupole_coupling_size_MHz": 4.1, "highest_NQR_line_MHz": 1.22}, "Zn5": {"Vzz_1e21_V_per_m2": 1.69, "asymmetry": 0.33, "isotope": "67Zn", "quadrupole_coupling_size_MHz": 4.99, "highest_NQR_line_MHz": 1.47}, "Zn6": {"Vzz_1e21_V_per_m2": -0.66, "asymmetry": 0.76, "isotope": "67Zn", "quadrupole_coupling_size_MHz": 1.95, "highest_NQR_line_MHz": 0.535}, "In1": {"Vzz_1e21_V_per_m2": 3.36, "asymmetry": 0.46, "isotope": "115In", "quadrupole_coupling_size_MHz": 62.8, "highest_NQR_line_MHz": 10.3}, "In2": {"Vzz_1e21_V_per_m2": 1.23, "asymmetry": 0.83, "isotope": "115In", "quadrupole_coupling_size_MHz": 23.0, "highest_NQR_line_MHz": 3.61}, "S1": {"Vzz_1e21_V_per_m2": 5.27, "asymmetry": 0.59, "isotope": "33S", "quadrupole_coupling_size_MHz": 8.84, "highest_NQR_line_MHz": 4.67}, "S2": {"Vzz_1e21_V_per_m2": 3.59, "asymmetry": 0.21, "isotope": "33S", "quadrupole_coupling_size_MHz": 6.02, "highest_NQR_line_MHz": 3.03}, "S3": {"Vzz_1e21_V_per_m2": 5.42, "asymmetry": 0.71, "isotope": "33S", "quadrupole_coupling_size_MHz": 9.09, "highest_NQR_line_MHz": 4.91}, "S4": {"Vzz_1e21_V_per_m2": -2.77, "asymmetry": 0.23, "isotope": "33S", "quadrupole_coupling_size_MHz": 4.65, "highest_NQR_line_MHz": 2.35}, "S5": {"Vzz_1e21_V_per_m2": 5.07, "asymmetry": 0.76, "isotope": "33S", "quadrupole_coupling_size_MHz": 8.51, "highest_NQR_line_MHz": 4.65}, "S6": {"Vzz_1e21_V_per_m2": 4.99, "asymmetry": 0.62, "isotope": "33S", "quadrupole_coupling_size_MHz": 8.38, "highest_NQR_line_MHz": 4.45}, "S7": {"Vzz_1e21_V_per_m2": 4.82, "asymmetry": 0.66, "isotope": "33S", "quadrupole_coupling_size_MHz": 8.1, "highest_NQR_line_MHz": 4.33}, "S8": {"Vzz_1e21_V_per_m2": 4.53, "asymmetry": 0.83, "isotope": "33S", "quadrupole_coupling_size_MHz": 7.6, "highest_NQR_line_MHz": 4.22}, "S9": {"Vzz_1e21_V_per_m2": -0.77, "asymmetry": 0.42, "isotope": "33S", "quadrupole_coupling_size_MHz": 1.3, "highest_NQR_line_MHz": 0.668}, "S10": {"Vzz_1e21_V_per_m2": 5.24, "asymmetry": 0.65, "isotope": "33S", "quadrupole_coupling_size_MHz": 8.8, "highest_NQR_line_MHz": 4.7}}}, "structure": {"cell": {"a": 6.321, "b": 6.658, "c": 10.172, "alpha": 109.11, "beta": 90.02, "gamma": 89.98}, "sites": [["Cu", "1a", 0, 0, 0], ["Cu", "1a", 0.4994, 0.8711, 0.3974], ["Zn", "1a", 0.0033, 0.2025, 0.4015], ["Zn", "1a", 0.4972, 0.2647, 0.2067], ["Zn", "1a", 0.496, 0.4627, 0.5892], ["Zn", "1a", 0.4987, 0.6694, 0.0017], ["Zn", "1a", 0.9902, 0.4019, 0.7943], ["Zn", "1a", 0.9972, 0.7993, 0.598], ["In", "1a", 0.4989, 0.0613, 0.7993], ["In", "1a", 0.9978, 0.5982, 0.1997], ["S", "1a", 0.3627, 0.9985, 0.0099], ["S", "1a", 0.3656, 0.4141, 0.797], ["S", "1a", 0.3674, 0.7904, 0.5868], ["S", "1a", 0.3694, 0.1954, 0.3999], ["S", "1a", 0.3906, 0.5999, 0.2007], ["S", "1a", 0.8625, 0.8798, 0.4076], ["S", "1a", 0.8675, 0.2476, 0.1985], ["S", "1a", 0.8677, 0.6711, 0.9895], ["S", "1a", 0.8672, 0.4696, 0.5974], ["S", "1a", 0.8913, 0.0675, 0.8014]], "relaxed_in": "r²SCAN", "starting_structure": "a calculated one from the Materials Project"}, "ground_state": {"method": "r²SCAN", "program": "dft", "energy_above_hull_meV_per_atom": 11, "magnetic_order": "none"}, "notes_on_the_results": {"notes": ["By Löwdin's projections, Cu1's d orbitals hold 9.83 electrons, and dxy + dx²−y² − (dxz + dyz)/2 − dz² is +0.01, with z along the axis of Vzz; Cu2's d orbitals hold 9.83 electrons, and dxy + dx²−y² − (dxz + dyz)/2 − dz² is −0.01, with z along the axis of Vzz. These counts move charge from anions to cations, so they compare only between sites with like neighbours, and to about 0.03 electron. A positive imbalance makes Vzz more positive, but uneven p orbitals, which aren't counted, often outweigh it.", "Where the asymmetry is near 1, Vzz's sign and axis say little."]}, "run_times": {"this_property": ["r²SCAN single point with electric field gradients (20 atoms, 96 k-points): 15 s on 16 vCPUs (AMD EPYC).", "r²SCAN single point (20 atoms, 96 k-points): 27 s on 16 vCPUs (AMD EPYC).", "Together these used 11 vCPU-minutes."]}}